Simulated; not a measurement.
{"formula": "SnSe", "space_group": "Cmcm", "property": "lattice thermal conductivity", "of": {"temperature_K": 300}, "method": {"name": "harmonic phonons by finite displacements in r²SCAN+rVV10", "program": "Our DFT code for the forces and phonopy 4.13 for the interpolation, with our own scripts for the force constants and sums", "known_error": "In our tests of r²SCAN, 11 of 136 crystals with a measured structure had an imaginary mode, and in 7 crystals whose lowest mode was at 20i to 73i cm⁻¹, VASP's lay within 9 cm⁻¹ of it."}, "notes": ["The values leave out spin–orbit coupling.", "The remaining notes are on the crystal's structure and ground state.", "A real form can lie above another if it is made at high pressure or temperature. DFT can also misrank two forms, as r²SCAN puts rutile above anatase, and hcp Co above bcc."], "caution": "Some of these results are doubtful; see the notes after them.", "structure": {"cell": {"a": 4.249, "b": 11.787, "c": 4.224}, "sites": [["Sn", "4c", 0, 0.1252, 0.25], ["Se", "4c", 0, 0.3547, 0.25]], "relaxed_in": "r²SCAN+rVV10", "starting_structure": "a calculated one from the Materials Project"}, "values": {"conductivity_W_per_m_K": null}, "ground_state": {"method": "r²SCAN+rVV10", "program": "our DFT code", "energy_above_hull_meV_per_atom": 20, "magnetic_order": "none"}, "notes_on_the_results": {"notes": ["No conductivity was calculated, since the Boltzmann equation needs every phonon to be real.", "There are imaginary modes at 3 of the 6 wavevectors that were calculated. The lowest calculated mode is 64i cm⁻¹ at Γ. It has 60% of its kinetic energy on Se and 40% on Sn, and moves the atoms mostly along c. Se moves furthest. So the crystal would distort at 0 K, unless zero-point motion prevents it. Heat can make such a structure stable, which harmonic phonons can't show.", "The remaining notes are on the crystal's structure and ground state.", "The crystal lies 20 meV per atom above another structure of this formula, one from the Materials Project in space group Pnma.", "In r²SCAN+rVV10, a gap as narrow as this crystal's is often half the real one, or less."]}, "run_times": {"this_property": ["Our DFT code, r²SCAN+rVV10 single point, 7 runs (4 atoms, 512 k-points): 26 to 64 s each on 4 vCPUs, summing to 5.2 min.", "Our DFT code, r²SCAN+rVV10 single point, 14 runs (8 atoms, 256 k-points): 12 to 19 s each on 16 vCPUs (AMD EPYC), summing to 3.7 min.", "Our DFT code, r²SCAN DFPT permittivity and Born charges with their ground state (4 atoms, 420 k-points, 990-point k-mesh for the density and further k-points of its own for the field's response): 67 s on 16 vCPUs (AMD EPYC).", "phonopy, phonon spectrum and thermal properties from given force constants (4 atoms): 2 s on 4 vCPUs (AMD EPYC).", "phonopy, phonon density of states from given force constants (4 atoms): 2 s on 4 vCPUs (AMD EPYC).", "Together these used 98 vCPU-minutes."]}}